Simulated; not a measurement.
{"formula": "ScGe2", "space_group": "Cmcm", "property": "surface energy and work function", "of": {"face": "(0 1 0)", "terminations": ["Sc, with Ge at 0.71 Å beneath it as cut", "2 Ge, with Sc at 2.22 Å beneath it as cut"]}, "method": {"name": "r²SCAN on a slab", "program": "dft", "known_error": "In our r²SCAN tests, work functions were 0.2 eV too low on average and up to 0.7 (37 faces of 16 crystals), and five elements' mean surface energies within 21% of measurement; compounds' are untested."}, "notes": ["The surface stress is rough: in our test on one face of a metal, it went from 0.8 to 1.9 N/m with the mesh and the thickness.", "The cut breaks 27.4 Sc–Ge (2.92 to 2.94 Å) bonds per nm², for the two new faces together.", "The slab's two sides differ, so its energy and stress are their means, and any pair of numbers is in the order of the terminations.", "The slab is bare and stoichiometric. A learned potential (PET-OMat) chose its cut and starting positions, from which r²SCAN relaxed it, with its middle held. A reconstruction may have been missed, and no other thickness was tried."], "structure": {"cell": {"a": 3.862, "b": 15.096, "c": 3.786}, "sites": [["Sc", "4c", 0, 0.103, 0.25], ["Ge", "4c", 0, 0.4444, 0.25], ["Ge", "4c", 0, 0.7482, 0.25]], "relaxed_in": "r²SCAN", "starting_structure": "a calculated one from the Materials Project", "slab": {"atoms": 12, "thickness_A": 15.1, "surface_cell": {"a": 3.79, "b": 3.86, "gamma": 90.0}}}, "values": {"mean_surface_energy_J_per_m2": 1.28, "work_function_eV": [2.76, 5.08], "mean_tensile_surface_stress_averaged_over_directions_N_per_m": 0.2, "outer_atoms_move_out_from_slab_middle_A": [{"Sc": -0.37}, {"Ge": 0.06}]}, "ground_state": {"method": "r²SCAN", "program": "dft", "energy_above_hull_meV_per_atom": 21, "magnetic_order": "none"}, "notes_on_the_results": {"notes": ["Another cut of this face gives 1.1 J/m².", "The remaining notes are on the crystal's structure and ground state.", "An estimate puts this formula's other structure higher. It rests on a stored DFT result in the DFT code's r²SCAN."]}, "run_times": {"this_property": ["The learned potential PET-OMat, first guess at the structure, which DFT may not use (6 atoms): 8 s on 4 vCPUs (Intel Xeon).", "The learned potential PET-OMat, screening and relaxations of candidate slabs, 4 runs (at most 112 atoms): from 29 s (1 face) to 2.1 min (13 faces) on 16 vCPUs, summing to 3.8 min.", "r²SCAN relaxation in a fixed cell, 5 runs (cell with vacuum): from 68 s (12 atoms, 100 k-points, 5 steps) to 12 min (48 atoms, 30 k-points, 6 steps) on 16 vCPUs (AMD EPYC), summing to 20 min.", "r²SCAN single point, 9 runs: from 10 s (6 atoms, 1,890 k-points) to 3.0 min (48 atoms, 56 k-points, cell with vacuum) on 16 vCPUs, summing to 8.0 min.", "r²SCAN single point (6 atoms, 1,764 k-points): 66 s on 4 vCPUs (AMD EPYC).", "Together these used 8.5 vCPU-hours.", "These runs were for 5 cuts of its faces together."]}}